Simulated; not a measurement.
{"formula": "Si5O(PO4)6", "space_group": "R-3", "property": "point defect", "of": {"defect": "interstitial H"}, "method": {"name": "HSE06 supercell at one k-point, with the atoms held where r²SCAN left them after a search in PBEsol, and corrected for its size", "program": "VASP 6.6.1, with our DFT code for the band gap and the permittivities, and pydefect 0.10.1 for the correction", "known_error": "Hydrogen's levels were 0.09 eV from measured ones on average in eight semiconductors, though in wide gaps it came out deep where a shallow state is also seen."}, "notes": ["Charges from +1 to −1 were calculated, in a supercell of 108 atoms whose images lie 9.3 Å apart. There, at one mean-value k-point, away from Γ, VASP relaxed eleven defect structures with PBEsol, and then, with r²SCAN, the best at each charge that the defect held. A relaxation stops, often at its first step in the second functional, once it is predicted to gain under 4 meV more in the first or 8 meV in the second, and that gain is counted. One that runs out of steps may have up to 50 meV left. The size correction (after Kumagai and Oba) uses a static permittivity of 5.0 to 5.4 by axis.", "Only its likeliest places were calculated, so a lower one may have been missed. Only the nearest neighbours are listed, so longer bonds may be left out.", "The remaining notes are on the crystal's structure and ground state.", "The gap in r²SCAN is typically 20 to 30% too narrow, by our tests."], "caution": "Some of these results are doubtful; see the notes after them.", "structure": {"cell": {"a": 7.868, "c": 24.196}, "sites": [["Si", "3a", 0, 0, 0], ["Si", "6c", 0, 0, 0.1799], ["Si", "6c", 0, 0, 0.4342], ["P", "18f", 0.0191, 0.2856, 0.9075], ["O", "3b", 0, 0, 0.5], ["O", "18f", 0.0206, 0.8188, 0.4101], ["O", "18f", 0.0647, 0.2092, 0.9593], ["O", "18f", 0.0804, 0.8742, 0.7783], ["O", "18f", 0.0828, 0.87, 0.1374]], "relaxed_in": "r²SCAN", "starting_structure": "a calculated one from the Materials Project"}, "values": {"host_band_gap_eV": 7.84, "stable_charges": [1, -1], "transition_levels": [{"charges": "+1/-1", "above_valence_band_eV": 4.38, "below_conduction_band_eV": 3.46}]}, "ground_state": {"method": "r²SCAN", "program": "our DFT code", "energy_above_hull_meV_per_atom": 0, "magnetic_order": "none"}, "notes_on_the_results": {"notes": ["VASP then ran HSE06 on three of the defect's structures and on the perfect cell, with the atoms held. Those are the states that were stable in r²SCAN or might become so, and the hybrid hasn't tested any other charge. The valence-band top is the perfect cell's highest level, moved by r²SCAN's step from its k-point to the true top, and the gap of 7.8 eV is HSE06's by our DFT code.", "As the Fermi level rises through the gap, the defect's charge goes from +1 to −1. (+1/−1) lies 4.38 eV above the valence-band top and 3.46 eV below the conduction-band bottom. It takes more than one electron at once (negative U), and there the charge 0 lies 0.69 eV higher.", "Counting from the valence-band top, the study from r²SCAN's energies, in the same gap, has (+1/−1) at 4.33 eV.", "At a charge of +1, it has 1 O at 0.97 Å. At a charge of −1, it has 1 Si at 1.49 Å.", "HSE06 often makes so wide a gap too narrow, by a few tenths of an eV or, in the widest, by over 2 eV, so levels may lie further from one edge or both than is given, and one just inside the true gap may be missed."]}, "run_times": {"this_property": ["Our DFT code, r²SCAN single point (36 atoms, 25 k-points): 10 s on 4 vCPUs (AMD EPYC).", "Our DFT code, HSE06 single point with band energies (36 atoms, 16 k-points, bands at 1 k-point): 66 s on 16 vCPUs (AMD EPYC).", "Our DFT code, r²SCAN single point with band energies (36 atoms, 4×4×4 k-mesh, bands at 4 k-points): 8 s on 16 vCPUs (AMD EPYC).", "Our DFT code, r²SCAN DFPT Γ-point phonons, permittivity and Born charges with their ground state (36 atoms, 25 k-points, further k-points of its own for the field's response): 82 s on 16 vCPUs (AMD EPYC).", "pydefect, finite-size charge corrections, 13 runs: 2 to 3 s each on 4 vCPUs (AMD EPYC), summing to 37 s.", "Its runs, timed or not, include those on the perfect crystal, and the semilocal search for the defect's structures."]}}